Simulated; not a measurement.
{"formula": "BaSrCu2Se2F2", "space_group": "P4mm", "property": "point defect", "of": {"defect": "Mg on Cu's site"}, "method": {"name": "r²SCAN supercell at one k-point, searched from several starting structures in PBEsol, corrected for its size, and set against HSE06's band edges", "program": "VASP 6.6.1, with our DFT code for the band edges and the permittivity, and pydefect 0.10.1 for the correction"}, "notes": ["Charges from +1 to −1 were calculated, in a supercell of 64 atoms whose images lie 11.7 Å apart. There, at one mean-value k-point, away from Γ, VASP relaxed nine defect structures with PBEsol, and then, with r²SCAN, the best at each charge that the defect held. A relaxation stops, often at its first step in the second functional, once it is predicted to gain under 4 meV more in the first or 8 meV in the second, and that gain is counted. One that runs out of steps may have up to 50 meV left. The size correction (after Kumagai and Oba) uses a static permittivity of 11.9 to 13.1 by axis.", "F₂ is taken as no richer than at 1000 K and 1 bar, and all else is at 0 K.", "This Mg has its usual valence at a charge of +1, so at −1 the last electrons may be trapped on the host's atoms beside it, or lie in its own 3s shell. Only the nearest neighbours are listed, so longer bonds may be left out. HSE06 often makes so wide a gap too narrow, by a few tenths of an eV or, in the widest, by over 2 eV, so levels may lie further from one edge or both than is given, and one just inside the true gap may be missed. The edges' error also passes into the formation energies of charged states, and of those with a shallow or localised carrier.", "The remaining notes are on the crystal's structure and ground state.", "r²SCAN puts Cu's and Ag's filled d levels too high, so such a compound's gap is typically 0.6 to 1.1 eV too narrow, and can close."], "caution": "Some of these results are doubtful; see the notes after them.", "values": {"host_band_gap_eV": 2.53, "stable_charges": [1, -1], "further_charges_may_be_stable": true, "transition_levels": [{"charges": "+1/-1", "above_valence_band_eV": 2.3, "below_conduction_band_eV": 0.23}], "formation_energy_with_fermi_level_at_valence_band_top_eV": {"+1": 0.8, "-1": 5.39}, "formation_energy_with_fermi_level_in_mid_gap_eV": 2.07, "growth_for_these_energies": {"favours_the_defect": "most", "chemical_potentials_from_elements_at_0_K_eV": {"Mg": -3.04, "Cu": 0.0}, "in_equilibrium_with": ["the phases into which the crystal would decompose, in its place", "elemental Cu", "solid BaCuSeF from the Materials Project", "solid BaSe from the Materials Project", "solid MgF₂ from the Materials Project"]}}, "structure": {"cell": {"a": 4.134, "c": 9.022}, "sites": [["Ba", "1a", 0, 0, 0], ["Sr", "1b", 0.5, 0.5, 0.3323], ["Cu", "2c", 0.5, 0, 0.659], ["Se", "1a", 0, 0, 0.501], ["Se", "1b", 0.5, 0.5, 0.8199], ["F", "2c", 0.5, 0, 0.1803]], "relaxed_in": "r²SCAN", "starting_structure": "a calculated one from the Open Quantum Materials Database"}, "ground_state": {"method": "r²SCAN", "program": "our DFT code", "energy_above_hull_meV_per_atom": 6, "magnetic_order": "none"}, "notes_on_the_results": {"notes": ["Aligned by the mean electrostatic potential, HSE06's valence-band top lies 0.63 eV below r²SCAN's, and its conduction-band bottom 0.09 eV above r²SCAN's, whose gap is 1.80 eV with the supercell's settings. Unless it is said below, a deep level stays put while those edges move, so its depth changes by that edge's shift.", "The level (+1/−1) is where those two charges cross, but the charge 0 may be stable between them, since the search for a trapped electron found only one that has at most a quarter of its orbital on any one atom, and whose depth this method can't give. Such a carrier can still be a small polaron that one atom shares with its neighbours. By r²SCAN or r²SCAN+rVV10, with the self-interaction taken out, most that we examined had over two thirds of their orbital on seven atoms. The charge of −1 may not be stable at all, since the state at a charge of 0 may lie lower.", "At a charge of +1, it has 4 Se at 2.53 Å and 4 Cu at 3.02 Å, where Cu had 4 Se at 2.52 Å and 4 Cu at 2.92 Å. At a charge of −1, it has 5 Cu at 2.60 to 3.45 Å, 4 Se at 2.63 to 2.78 Å and 1 Sr at 3.46 Å, where Cu had 4 Se at 2.52 Å, 4 Cu at 2.92 Å and 1 Sr at 3.60 Å, and lies 0.5 Å off the site, and one Cu atom has moved 1.2 Å towards the defect's site.", "These energies put the crystal 6 meV per atom above its competing phases of other formulas, which is within the functional's error, so it is taken as level with them, which narrows the chemical potentials' range or fixes them.", "At a charge of −1 the extra electrons spread widely from each of the search's usual starting structures that settled in PBEsol, whose conduction band lies too low. So three distorted starting structures were relaxed again at a k-point where that band lies 0.39 eV higher. The lowest structure that kept those electrons localised was relaxed in r²SCAN at the usual k-point, and kept them there too.", "These further numbers aren't settled. A state at a charge of 0 isn't counted, since a carrier might trap itself more deeply. If it is counted, then by r²SCAN's own states, at +1, 0 and −1, the metastable (+1/0) lies 0.17 eV below the conduction-band bottom. At a charge of 0 the search for a trapped electron found one that is bound by 0.41 eV, but only 21% of it lies on its leading atom. The distortion that traps the electron costs 0.93 eV, so that its light would peak at 1.18 eV."], "on_the_method": {"known_error": "Twenty donors' levels were 0.15 eV from measured ones on average, but the seven deeper than 0.1 eV were 0.4 off and the worst 1.4; formation energies were 0.5 eV off for Schottky and Frenkel pairs, nearly all in halides, and a like calculation of neutral oxygen vacancies was 0.8 eV off."}}, "run_times": {"this_property": ["Our DFT code, r²SCAN single point (8 atoms, 64 k-points): 7 s on 4 vCPUs (Intel Xeon).", "Our DFT code, HSE06 single point (8 atoms, 64 k-points): 15 s on 16 vCPUs (AMD EPYC).", "Our DFT code, r²SCAN single point with band energies (8 atoms, 128 k-points, bands at 4 k-points): 12 s on 4 vCPUs (Intel Xeon).", "Our DFT code, r²SCAN DFPT Γ-point phonons, permittivity and Born charges with their ground state (8 atoms, 100 k-points, further k-points of its own for the field's response): 36 s on 16 vCPUs (AMD EPYC).", "pydefect, finite-size charge corrections, 13 runs: 1 to 3 s each on 4 vCPUs, summing to 24 s.", "Its runs, timed or not, include those on the perfect crystal, and any on an element, but not those behind its hull of competing phases."]}}